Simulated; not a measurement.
{"formula": "Rb2KNpF8", "space_group": "I-4m2", "property": "relaxed structure and formation energy", "method": {"name": "r²SCAN+U (U = 1 eV on Np)", "program": "dft", "known_error": "On 18 oxides and halides of Np and Pu in our tests, each left out of the fit of its elements' energies, it missed measured formation enthalpies by 0.04 eV per atom on average, but, partly against estimated enthalpies, it put some halides 0.05 to 0.27 too low."}, "notes": ["A learned potential took the relaxation's first steps, and DFT finished it. No distortion of lower symmetry was looked for, except any that an order of spins or orbitals brings, so the crystal may be unstable against one.", "The values with spin–orbit coupling rest on a further run, with no atom moved and the spins started along c. All the others leave it out.", "The hull is built from a list of measured and predicted phases of these elements, in the same method. Most of those were relaxed by a learned potential and then loosely by DFT, which in a few left the potential's cell as it was.", "The energies of the metals with a U, and of O₂, F₂ and Cl₂, each have a shift that is fitted to measured formation enthalpies.", "In our tests on halides, partly against estimated enthalpies, the method favoured trivalent Np too much, by up to 0.25 eV per atom, which bears on the energy above the hull.", "A label such as Rb1 counts that element's sites, in the structure's order.", "The formation energy is relative to bcc Rb, bcc K, Np's fitted energy and F₂'s fitted energy.", "Our list of phases has no other structure of this formula, so none was compared.", "The moments on neptunium are the spins alone, without the orbital moment, which opposes the spin and is usually as large or larger. The real moments on neptunium, and their order, may be quite different, or they may vanish.", "Neptunium has no stable isotope, so this crystal is radioactive.", "The formation energy isn't corrected for spin–orbit coupling.", "In our tests on NpO₂ and PuO₂, the gap in r²SCAN+U was 0.9 to 1.4 eV too narrow (against the measured gaps in McCleskey et al., J. Appl. Phys. 113, 013515, 2013).", "With spin–orbit coupling a gap in r²SCAN+U is usually too narrow, so it needn't be nearer the real one than the gap without.", "r²SCAN+U can choose the wrong magnetic order, or give one to a crystal that really has none."], "caution": "Some of these results are doubtful; see the notes after them.", "values": {"formation_energy_eV_per_atom": -3.355, "energy_above_hull_meV_per_atom": 3, "band_gap_eV": 1.63, "gap_is_direct": false, "least_direct_gap_eV": 1.65, "density_g_per_cm3": 4.49, "volume_Å3_per_atom": 18.44, "magnetic_order": "ferromagnetic", "kind_of_order_is_decided_in_this_method": false, "net_moment_μB_per_formula_unit": 2.0, "band_gap_with_spin_orbit_eV": 1.44, "dimensions_of_bonding": 3, "is_polar": false, "nearest_neighbours_Å": {"Np–F": 2.19, "K–F": 2.75, "Rb–F": 2.78}, "neighbours": {"Rb1": "8 F at 2.78 Å [distorted RbF₈ cube]", "Rb2": "8 F at 2.84 Å [distorted RbF₈ cube]", "K": "8 F at 2.75 Å [distorted KF₈ cube]", "Np": "8 F at 2.19 Å [NpF₈ cube]", "F": "1 Np at 2.19 Å, 1 K at 2.75 Å and 2 Rb at 2.78 and 2.84 Å"}, "lowest_mixture_of_other_formulas": [{"formula": "Rb3NpF8", "space_group": "I4/mmm", "share_of_atoms": 0.667, "formation_energy_eV_per_atom": -3.351, "structure_is_from": "Alexandria"}, {"formula": "K3NpF8", "space_group": "I4/mmm", "share_of_atoms": 0.333, "formation_energy_eV_per_atom": -3.373, "structure_is_from": "OQMD"}], "energy_above_that_mixture_meV_per_atom": 3}, "structure": {"cell": {"a": 6.122, "c": 11.81}, "sites": [["Rb", "2a", 0, 0, 0], ["Rb", "2c", 0, 0.5, 0.25], ["K", "2b", 0, 0, 0.5], ["Np", "2d", 0, 0.5, 0.75], ["F", "16j", 0.2039, 0.2914, 0.6424]], "relaxed_in": "r²SCAN+U (U = 1 eV on Np)", "before_relaxation": {"source": "a calculated one from the Alexandria database", "space_group": "I-4m2", "cell": {"a": 6.21, "c": 11.948}, "sites": [["Rb", "2a", 0, 0, 0], ["Rb", "2c", 0, 0.5, 0.25], ["K", "2b", 0, 0, 0.5], ["Np", "2d", 0, 0.5, 0.75], ["F", "16j", 0.2031, 0.2926, 0.643]]}}, "notes_on_the_results": {"notes": ["The lowest orders that were compared lie within 1 meV per magnetic atom of each other, so in this method the crystal would order only below about 10 K, if at all, unless other pairs of spins couple more strongly.", "The magnetic order is undecided, since the lowest states are too close to rank with confidence.", "Occupations of the f shells' natural orbitals, out of 1 for each spin, with U = 1 eV on Np: Np, majority 0.99 × 2, 0.19, 0.15 × 2, 0.11, 0.10 and minority 0.18, 0.12 × 2, 0.10, 0.07, 0.05 × 2. These 5f orbitals are found without spin–orbit coupling, which would mix them, so the real states are combinations of them.", "The electrons with a U may settle in several states, and this is the lowest that a search found in this cell. The orbitals with a U have less symmetry than the starting structure, and the atoms were free to follow.", "The band gap is indirect, from Γ to the zone-boundary point k = (0.5, 0, 0.5). Both edges of the gap belong to the majority spin. The least direct gap within one spin lies at a point near k = (0.28, 0.1, 1). Here k is in the reciprocal axes of the conventional cell."]}, "run_times": {"relaxation_and_ground_state": ["The learned potential PET-OMat, first guess at the structure, which DFT may not use (12 atoms): 8 s on 4 vCPUs (AMD EPYC).", "r²SCAN+U single point, 11 runs: from 13 s (12 atoms, 32 k-points, light settings) to 75 s (12 atoms, 75 k-points, spin-polarised) on 4 vCPUs (Intel Xeon), summing to 7.8 min.", "r²SCAN+U single point, 2 runs (spin-polarised): 15 s (24 atoms, 24 k-points, light settings) and 20 s (12 atoms, 75 k-points) on 16 vCPUs (Intel Xeon).", "r²SCAN+U search for the lowest filling of the orbitals, 2 runs (12 atoms, 16 k-points, spin-polarised, light settings): 20 s to 2.8 min each on 4 vCPUs (Intel Xeon).", "r²SCAN+U relaxation, 4 runs (spin-polarised): from 52 s (12 atoms, 48 k-points, 5 steps) to 3.2 min (24 atoms, 100 k-points, 2 steps) on 16 vCPUs (Intel Xeon), summing to 6.2 min.", "r²SCAN+U single point with band energies, 2 runs (12 atoms, 200 k-points, spin-polarised): 36 s (bands at 53 k-points) and 45 s (bands at 77 k-points) on 16 vCPUs (Intel Xeon).", "r²SCAN+U single point with band energies (12 atoms, 32 k-points, bands at 17 k-points, spin-polarised): 79 s on 4 vCPUs (Intel Xeon).", "r²SCAN+U+SOC single point with band energies, 2 runs (12 atoms, 32 k-points): 53 s (bands at 17 k-points) and 5.0 min (with a search for the band edges over many further k-points) on 16 vCPUs (Intel Xeon).", "Together these used 4.5 vCPU-hours."]}}